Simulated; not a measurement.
{"material": "P-3m1 PtSe₂(0001) on P6₃/mmc Ti₃Al(0001)", "family": "joints between two conductors", "design": {"substrate": "Ti3Al", "film": "PtSe2", "fit": 1}, "method": "One abrupt interface between two stoichiometric slabs in vacuum, at 0 K, with the film strained to the substrate. Indices are on the axes of each space group's standard setting. Each crystal was relaxed beforehand in r²SCAN+rVV10 in VASP. The learned potential PET-MAD ranked its faces and endings, and with D3 chose the arrangement, and but for magnetic metals and some other magnets set the film's thinning and inner displacements and each slab's far face, which DFT holds as they are. r²SCAN+rVV10 in our DFT code (PAW, 480 eV, dipole correction) relaxed up to 6 Å on each side of the interface, and the same atoms of each slab alone, for up to three pairs of endings. The values are those of the pair with the highest work of separation less the cost of its two cuts, which is the potential's less what the bare slabs gain in DFT.", "check_against_measurements": {"summary": "The works were compared with published values for 30 pairs. The 6 pairs of solid elements, whose values rest on estimated surface energies, were 0.27 J/m² off (root mean square), but the 24 of a metal on a carbide, nitride or boride, mostly measured as liquid drops and then raised by 28% (the median by which the solid metals' calculated surface energies exceed their liquids' measured surface tensions), were 1.3 J/m² too high on average, and their differences hardly beat predicting none (1.15 against 1.26 J/m²). The work functions of 41 faces, nearly all of elements, were 0.31 eV off, and 0.11 eV too low on average. Works between other compounds, and the distance, are unchecked. About a fifth of the library was added after this comparison: most of its magnets, ordered alloys and semimetals, every crystal of over 24 atoms, and those with Pr, Nd or a noble gas.", "properties": {"work of separation": {"bar": "missed, with an error in a change of 1.18 J/m², against a bar of 0.45 and 1.44 for predicting no change", "least_change_taken_as_resolved": "1.45 J/m²"}, "contact potential": {"bar": "missed, with an error in a change of 0.41 eV, against a bar of 0.30 and 0.82 for predicting no change", "least_change_taken_as_resolved": "0.45 eV"}}}, "warnings": ["Nothing tests how far the two crystals would react in time, or whether this interface could be grown. Other faces, endings or oxygen contents can give very different values."], "caution": "Some of these results are doubtful; see the notes after them.", "substrate": {"formula": "Ti3Al", "space_group": "P6_3/mmc", "lattice_lengths_A": [5.74, 5.74, 4.624], "face": "(0001)", "cells_in_the_ending": 1, "outer_planes_before_relaxing": "Ti₃Al, Ti₃Al at 2.3 Å", "on_the_relaxed_bare_face": "each element's outermost atom lies at a depth of 0.0 Å for Al and 0.1 Å for Ti", "bare_work_function_eV": 4.35}, "film": {"formula": "PtSe2", "space_group": "P-3m1", "lattice_lengths_A": [3.73, 3.73, 5.346], "face": "(0001)", "cells_in_the_ending": 1, "outer_planes_before_relaxing": "Se, Pt at 1.3 Å, Se at 2.6 Å", "on_the_relaxed_bare_face": "each element's outermost atom lies at a depth of 0.0 Å for Se and 1.3 Å for Pt", "note": "The lattice lengths are the unstrained crystal's, and the bare levels the strained film's.", "bare_work_function_eV": 4.96}, "fit": "7 cells of PtSe₂(0001) on 3 of Ti₃Al(0001), with [5-4-10] along [1-100], in 85.6 Å² and 123 atoms; the film is strained by +0.7% and +0.7% in the plane and −1.2% along its normal", "values": {"work_of_separation_J_per_m2": 2.13, "shortest_distance_across_A": 2.4, "contact_potential_eV": 0.61}, "standard_errors": {"contact_potential_eV": 0.14}, "definitions": {"work_of_separation_J_per_m2": "The energy to part the interface into two relaxed slabs, with the film still strained.", "shortest_distance_across_A": "The shortest distance between an atom of the substrate and one of the film.", "contact_potential_eV": "The film's work function less the substrate's, on the bare faces that join.", "standard_errors": "Rough allowances for tied endings, a field in a slab, charge in r²SCAN's bands or a semimetal's gap on the k-mesh. They aren't statistical, and leave out the method's own error."}, "search": ["the learned potential PET-MAD, with D3's dispersion, relaxed 32 placings, and has a work of separation of 2.28 J/m² for this one", "Ti₃Al ends, before relaxing and in one cell of its face, in Ti₃Al, Ti₃Al at 2.3 Å", "PtSe₂ ends, before relaxing and in one cell of its face, in Se, Pt at 1.3 Å, Se at 2.6 Å"], "other_endings": [], "bonding": "shortest distance across 2.40 Å (Se–Ti, the film's atom first); contacts within 1.17 times their covalent radii and 0.7 Å of both atoms' shortest: Se–Ti 18.7 per nm² at 2.40–3.07 Å, Se–Al 3.5 per nm² at 2.52–2.57 Å", "structure": {"cell_A": [[0.0, 9.943, 0.0], [-8.611, -4.971, 0.0], [0.0, 0.0, 38.4]], "symbols": "Ti Ti Ti Al Ti Ti Ti Al Ti Ti Ti Al Ti Ti Ti Al Ti Ti Ti Al Ti Ti Ti Al Ti Ti Ti Al Ti Ti Ti Al Ti Ti Ti Al Ti Ti Ti Al Ti Ti Ti Al Ti Ti Ti Al Ti Ti Ti Al Ti Ti Ti Al Ti Ti Ti Al Se Pt Se Se Pt Se Se Pt Se Se Pt Se Se Pt Se Se Pt Se Se Pt Se Se Pt Se Se Pt Se Se Pt Se Se Pt Se Se Pt Se Se Pt Se Se Pt Se Se Pt Se Se Pt Se Se Pt Se Se Pt Se Se Pt Se Se Pt Se Se Pt Se", "substrate_atoms": 60, "positions_from_the_learned_potential_A": [[-4.22, 0.87, 7.13], [-2.87, 3.21, 7.13], [-1.53, 0.88, 7.12], [-5.74, 3.31, 7.03], [-4.32, 4.13, 9.35], [-5.74, 1.68, 9.35], [-7.15, 4.13, 9.36], [-2.87, 1.66, 9.41], [-4.28, 0.85, 11.7], [-2.87, 3.28, 11.7], [-1.46, 0.85, 11.7], [-5.74, 3.31, 11.7], [-4.33, 4.12, 14.01], [-5.76, 1.66, 14.02], [-7.15, 4.12, 13.94], [-2.89, 1.69, 14.03], [-4.27, 0.86, 16.34], [-2.83, 3.33, 16.44], [-1.43, 0.85, 16.2], [-5.8, 3.31, 16.14], [-7.09, 5.85, 7.13], [-5.74, -1.76, 7.13], [-4.4, 5.85, 7.12], [-0.0, 3.31, 7.03], [-7.2, -0.84, 9.35], [-8.61, -3.29, 9.35], [-1.41, 4.13, 9.36], [-5.74, -3.31, 9.41], [-7.15, 5.82, 11.7], [-5.74, -1.69, 11.7], [-4.34, 5.82, 11.7], [-0.0, 3.31, 11.7], [-7.16, -0.85, 14.03], [-8.61, -3.27, 13.96], [-1.43, 4.15, 14.05], [-5.69, 6.63, 14.0], [-7.16, -4.13, 16.17], [-5.72, -1.74, 16.3], [-4.3, 5.71, 16.39], [-8.58, -1.66, 16.17], [-1.35, 5.85, 7.13], [-0.0, 8.18, 7.13], [-7.27, 0.88, 7.12], [-2.87, 8.28, 7.03], [-1.45, 9.1, 9.35], [-2.87, 6.66, 9.35], [-4.28, -0.84, 9.36], [-8.61, 1.66, 9.41], [-1.41, 5.82, 11.7], [-8.61, 3.28, 11.7], [-7.21, 0.85, 11.7], [-2.87, 8.29, 11.7], [-1.47, -0.81, 13.94], [-2.85, 6.64, 14.04], [-4.27, -0.82, 14.03], [-0.02, 6.6, 14.03], [-1.44, 5.87, 16.57], [-0.02, 8.33, 16.16], [-7.23, 0.87, 16.33], [-2.84, -1.62, 16.17], [-7.9, 0.6, 31.37], [-1.35, 6.29, 30.08], [-0.93, 4.16, 28.81], [-7.91, 0.61, 26.13], [-1.35, 6.29, 24.84], [-0.94, 4.16, 23.55], [-7.92, 0.53, 21.15], [-1.35, 6.22, 19.81], [-0.98, 4.09, 18.43], [-4.21, 1.31, 31.37], [-6.27, 2.02, 30.08], [-5.86, -0.11, 28.81], [-4.22, 1.32, 26.13], [-6.27, 2.03, 24.84], [-5.86, -0.1, 23.55], [-4.26, 1.37, 21.15], [-6.28, 1.97, 19.82], [-5.84, -0.15, 18.32], [-5.44, -2.24, 31.37], [-7.5, -1.53, 30.08], [-7.09, -3.66, 28.81], [-5.45, -2.23, 26.13], [-7.5, -1.52, 24.84], [-7.09, -3.65, 23.55], [-5.38, -2.2, 21.16], [-7.47, -1.55, 19.88], [-6.93, -3.57, 18.5], [-0.52, 2.02, 31.37], [-2.58, 2.73, 30.08], [-2.16, 0.61, 28.81], [-0.52, 2.03, 26.13], [-2.58, 2.74, 24.84], [-2.17, 0.61, 23.55], [-0.55, 1.98, 21.06], [-2.62, 2.77, 19.88], [-2.39, 0.74, 18.42], [-1.75, 8.42, 31.37], [-3.81, -0.82, 30.08], [-3.4, 7.0, 28.81], [-1.76, 8.42, 26.13], [-3.81, -0.81, 24.84], [-3.4, 7.0, 23.55], [-1.69, 8.43, 21.0], [-3.8, -0.78, 19.86], [-3.36, 7.01, 18.37], [-2.98, 4.87, 31.37], [-5.04, 5.58, 30.08], [-4.63, 3.45, 28.81], [-2.99, 4.87, 26.13], [-5.04, 5.58, 24.84], [-4.63, 3.45, 23.55], [-2.99, 4.89, 21.15], [-4.99, 5.61, 19.87], [-4.58, 3.54, 18.36], [-6.67, 4.15, 31.37], [-0.12, 9.84, 30.08], [-8.32, 2.74, 28.81], [-6.68, 4.16, 26.13], [-0.12, 9.84, 24.84], [-8.32, 2.74, 23.55], [-6.73, 4.12, 20.98], [-0.11, 9.83, 19.61], [-8.3, 2.41, 18.34]], "relaxed_positions_A": [[-4.22, 0.87, 7.13], [-2.87, 3.21, 7.13], [-1.53, 0.88, 7.12], [-5.74, 3.31, 7.03], [-4.32, 4.13, 9.35], [-5.74, 1.68, 9.35], [-7.15, 4.13, 9.36], [-2.87, 1.66, 9.41], [-4.28, 0.85, 11.7], [-2.87, 3.28, 11.7], [-1.46, 0.85, 11.7], [-5.74, 3.31, 11.7], [-4.31, 4.12, 14.03], [-5.74, 1.66, 14.02], [-7.14, 4.12, 13.96], [-2.88, 1.68, 14.01], [-4.26, 0.83, 16.31], [-2.82, 3.27, 16.46], [-1.43, 0.85, 16.21], [-5.8, 3.28, 16.16], [-7.09, 5.85, 7.13], [-5.74, -1.76, 7.13], [-4.4, 5.85, 7.12], [-0.0, 3.31, 7.03], [-7.2, -0.84, 9.35], [-8.61, -3.29, 9.35], [-1.41, 4.13, 9.36], [-5.74, -3.31, 9.41], [-7.15, 5.82, 11.7], [-5.74, -1.69, 11.7], [-4.34, 5.82, 11.7], [0.0, 3.31, 11.7], [-7.17, -0.86, 14.02], [-8.61, -3.29, 13.98], [-1.42, 4.15, 14.05], [-5.71, 6.62, 13.99], [-7.15, -4.15, 16.19], [-5.75, -1.75, 16.3], [-4.35, 5.73, 16.4], [-8.57, -1.68, 16.19], [-1.35, 5.85, 7.13], [-0.0, 8.18, 7.13], [-7.27, 0.88, 7.12], [-2.87, 8.28, 7.03], [-1.45, 9.1, 9.35], [-2.87, 6.66, 9.35], [-4.28, -0.84, 9.36], [-8.61, 1.66, 9.41], [-1.41, 5.82, 11.7], [-8.61, 3.28, 11.7], [-7.21, 0.85, 11.7], [-2.87, 8.29, 11.7], [-1.47, -0.82, 13.97], [-2.86, 6.64, 14.04], [-4.3, -0.83, 14.04], [-0.02, 6.61, 14.0], [-1.42, 5.87, 16.5], [-0.01, 8.31, 16.16], [-7.23, 0.84, 16.28], [-2.84, -1.62, 16.19], [-7.9, 0.66, 31.43], [-1.34, 6.34, 30.14], [-0.93, 4.21, 28.87], [-7.9, 0.66, 26.18], [-1.34, 6.35, 24.9], [-0.93, 4.22, 23.61], [-7.89, 0.59, 21.18], [-1.31, 6.27, 19.87], [-0.97, 4.11, 18.4], [-4.21, 1.37, 31.43], [-6.26, 2.08, 30.14], [-5.85, -0.05, 28.87], [-4.21, 1.38, 26.18], [-6.26, 2.09, 24.9], [-5.85, -0.05, 23.61], [-4.26, 1.42, 21.18], [-6.26, 2.02, 19.88], [-5.78, -0.1, 18.29], [-5.44, -2.18, 31.43], [-7.49, -1.47, 30.14], [-7.08, -3.6, 28.87], [-5.44, -2.18, 26.18], [-7.49, -1.47, 24.9], [-7.08, -3.6, 23.61], [-5.34, -2.12, 21.17], [-7.46, -1.47, 19.93], [-6.95, -3.48, 18.53], [-0.51, 2.08, 31.43], [-2.57, 2.79, 30.14], [-2.16, 0.66, 28.87], [-0.52, 2.09, 26.18], [-2.57, 2.8, 24.9], [-2.16, 0.66, 23.61], [-0.58, 2.12, 21.17], [-2.63, 2.83, 19.93], [-2.33, 0.78, 18.48], [-1.74, 8.47, 31.43], [-3.8, -0.76, 30.14], [-3.39, 7.06, 28.87], [-1.75, 8.48, 26.18], [-3.8, -0.76, 24.9], [-3.39, 7.06, 23.61], [-1.65, 8.47, 21.01], [-3.77, -0.71, 19.89], [-3.3, 7.04, 18.35], [-2.98, 4.92, 31.43], [-5.03, 5.63, 30.14], [-4.62, 3.5, 28.87], [-2.98, 4.93, 26.18], [-5.03, 5.64, 24.9], [-4.62, 3.51, 23.61], [-2.99, 4.96, 21.17], [-5.01, 5.68, 19.92], [-4.61, 3.59, 18.36], [-6.67, 4.21, 31.43], [-0.11, 9.89, 30.14], [-8.31, 2.79, 28.87], [-6.67, 4.22, 26.18], [-0.11, 9.9, 24.9], [-8.31, 2.8, 23.61], [-6.73, 4.2, 21.0], [-0.11, 9.98, 19.81], [-8.23, 2.34, 18.31]], "largest_force_eV_per_A": 0.044}, "notes_on_the_results": {"warnings": ["PtSe₂ has few states at its Fermi level, which its faces, strain or doping can therefore move, and it's calculated without spin–orbit coupling. On this k-mesh its slab shows a gap of 0.29 eV, within which that level is unsure, and the standard errors allow half of it.", "The calculated cell of PtSe₂ differs in shape from its measured one by over 5%, so the fit and the strains may not be the real crystal's."]}, "run_times": ["structure search with the learned potential PET-MAD and D3 (123 atoms): 157 s on 16 vCPUs (AMD EPYC).", "r²SCAN+rVV10 relaxation of a slab in our DFT code, 3 runs (60 to 123 atoms): 49 to 589 s each on 16 vCPUs (AMD EPYC).", "r²SCAN+rVV10 single point of a slab in our DFT code (123 atoms): 517 s on 60 vCPUs (Intel Xeon).", "r²SCAN+rVV10 single point of a slab in our DFT code, 2 runs (60 to 63 atoms): 228 to 290 s each on 16 vCPUs (AMD EPYC)."]}